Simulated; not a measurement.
{"material": "amorphous SiO₂/largely crystalline HfO₂ with an oxide layer of 75% La and 25% Zr", "family": "dipole layers between amorphous silica and largely crystalline hafnia", "design": {"dopant": "La", "codopant": "Zr", "share": 25}, "added_cations_1e14_per_cm2": {"La": 5.44, "Zr": 1.81}, "method": "Learned potentials made this structure. NEP89 quenched the two films, and PET-MAD relaxed them, and then, with every mass set to 25 u, melted the middle of the stack at 5000 K, held it at 3200 K for 4.5 ps, cooled it to 1400 K in 9 ps and then to 100 K, and relaxed it. r²SCAN at 500 eV (PAW, Γ point, dipole correction) then relaxed it for up to 12 steps, towards 0.12 eV/Å. Atoms tagged 0 stayed where the potentials put them, and those tagged 2 moved as one body. The undoped stacks' and crystalline oxides' values were calculated beforehand in the DFT code, with the same PAW files. A threshold shift is the vacuum step of a blank, which is the same stack with a layer of HfO₂, less this stack's.", "check_against_measurements": "This method missed its check: for six elements, differences between mean shifts were 0.32 V off, where 0.25 was allowed and predicting no change gives 0.44. That supports a large change's direction, and not its size. The other quantities are unchecked. No measured shift was compared for Zr.", "limits": "There is no silicon channel, gate metal or fixed charge, and the layer was put at the interface by hand. The potentials have no explicit long-range electrostatics. PET-MAD's energies favour large dipoles more than r²SCAN's do, so it probably exaggerates differences between layers. The slab's free faces can set its gap. The melt's height is fixed by an assumed volume for each oxide, which the added thickness mostly repeats.", "note": "This is one small glass. Its step scatters from glass to glass by 0.6 to 1.2 V, depending on the layer, so only the mean of many is a prediction. A state's shares are as the DFT code divides it among the atoms, and another division would give other shares.", "zero_of_the_shifts": "The blank only adds HfO₂ to HfO₂, which should shift nothing, yet its vacuum step lies 0.26 ± 0.05 V from that of the stack with no layer, for an unknown cause. So the zero of these shifts is unsure by about that much, and those from the blank were mostly more negative than the measured ones.", "threshold_shift_of_all_cells_V": {"mean": -0.582, "standard_error": 0.071, "cells": 128, "mean_from_the_stack_with_no_layer": -0.317}, "r2SCAN": {"vacuum_step_hafnia_less_silica_eV": -0.044, "slab_gap_eV": 3.81, "highest_filled_state_shares": {"O": 0.96, "Si": 0.0, "Hf": 0.04, "La": 0.0, "Zr": 0.0}, "lowest_empty_state_shares": {"O": 0.39, "Si": 0.02, "Hf": 0.19, "La": 0.32, "Zr": 0.09}, "threshold_shift_V": -1.352, "largest_force_left_eV_per_angstrom": 0.107, "dopants": {"La": {"effective_coordination_number": 4.57, "oxygen_bond_angstrom": 2.375, "share_of_its_oxygens_on_Si": 0.33, "share_of_its_oxygens_on_Hf": 0.67}, "Zr": {"effective_coordination_number": 5.91, "oxygen_bond_angstrom": 2.117, "share_of_its_oxygens_on_Si": 0.31, "share_of_its_oxygens_on_Hf": 0.62}}, "Si_O_Si_bridges": 42, "oxygens_on_one_Si": 12, "O_O_bonds": 0}, "structure_from_the_learned_potentials": {"cell_angstrom": [10.5, 10.5, 29.0], "elements": "O O Si O Si O O O O O Si Si O O O O O O O Si O O Si O O O O O Si O O O O Si O Si O Si O O Si O O O Si O O O Si O Si Si Si Si Si O O O O O O O O O Si Si Si Si O Si O Si O O O Hf O O O O O O O Hf Hf O O O O O Hf Hf O O O O O O Hf Hf O O Hf O Hf O O Hf Hf O Hf Hf O O Hf O Hf O O Hf O O O O O O Hf O Hf O O Hf O O O Hf O Hf Hf O O Hf Hf O O O O La O La Zr Zr La O La O La O O O La O O O O", "tags": "111011001000011111000100110010101011101010011011010000000011000001111111212212121112222111212211112111111221122112221222212122221122111211222112111111111111111111111", "positions_angstrom": [[2.62, 3.648, 11.742], [10.182, 4.706, 9.29], [1.25, 0.669, 9.024], [2.556, 7.418, 8.49], [2.152, 2.092, 11.623], [2.032, 1.575, 18.671], [2.048, 0.667, 7.663], [3.734, 3.728, 5.73], [1.377, 9.639, 9.583], [0.396, 8.59, 7.446], [4.088, 7.032, 8.14], [5.14, 9.681, 6.611], [4.251, 5.845, 7.052], [0.717, 2.048, 12.353], [3.238, 1.2, 12.389], [6.199, 2.432, 12.054], [0.281, 7.286, 9.733], [0.667, 5.495, 11.555], [7.866, 5.01, 7.341], [4.957, 4.532, 6.414], [5.914, 10.472, 7.812], [8.162, 10.498, 9.158], [1.022, 4.642, 8.303], [4.654, 8.32, 7.35], [9.016, 1.841, 10.734], [6.396, 8.853, 9.969], [7.579, 8.41, 7.641], [7.849, 2.363, 8.08], [2.98, 2.152, 17.498], [9.134, 9.117, 5.569], [4.458, 1.399, 17.659], [1.551, 3.405, 7.392], [7.138, 4.044, 9.782], [1.189, 8.236, 8.794], [5.042, 9.826, 11.963], [10.083, 5.962, 10.377], [4.685, 0.249, 14.338], [7.139, 3.821, 8.16], [3.151, 6.222, 11.473], [9.204, 5.132, 5.198], [2.132, 5.021, 11.047], [6.347, 9.361, 5.535], [3.873, 10.435, 5.938], [2.2, 4.878, 9.418], [6.125, 8.72, 11.54], [7.524, 7.031, 5.454], [5.103, 4.62, 11.237], [10.306, 1.272, 8.603], [2.306, 0.413, 6.08], [1.969, 1.652, 10.087], [7.704, 5.474, 5.792], [7.001, 9.549, 8.636], [0.225, 5.644, 5.585], [2.143, 3.384, 5.85], [7.676, 8.526, 6.016], [5.615, 3.677, 7.631], [6.231, 4.824, 5.386], [2.024, 1.841, 5.346], [4.888, 6.593, 9.447], [10.294, 10.119, 11.873], [0.423, 7.21, 5.129], [0.58, 5.734, 7.179], [1.295, 9.807, 5.414], [1.266, 4.502, 5.021], [0.193, 8.676, 5.854], [4.686, 6.14, 10.963], [6.553, 3.779, 11.261], [8.796, 1.469, 9.141], [8.72, 6.388, 11.061], [9.857, 1.155, 12.006], [2.249, 9.499, 17.691], [3.861, 10.326, 13.011], [9.168, 7.0, 22.145], [5.38, 6.877, 18.393], [7.418, 9.753, 23.918], [5.671, 8.464, 23.538], [1.158, 4.201, 15.433], [2.172, 4.48, 21.955], [9.692, 2.263, 17.286], [3.922, 2.07, 23.977], [5.325, 3.045, 19.654], [6.382, 4.706, 17.504], [7.577, 0.724, 20.324], [9.174, 3.222, 23.543], [0.42, 0.636, 22.444], [5.676, 4.472, 21.958], [0.424, 2.07, 23.972], [7.776, 8.318, 19.576], [7.27, 1.596, 17.952], [4.178, 5.767, 15.598], [9.169, 8.465, 23.537], [9.471, 9.285, 19.99], [3.915, 9.754, 23.913], [7.419, 7.313, 23.965], [3.98, 0.551, 20.313], [3.585, 8.497, 19.901], [1.935, 6.629, 17.899], [8.455, 3.629, 19.09], [7.42, 5.881, 22.438], [9.95, 5.26, 15.238], [0.55, 9.566, 15.344], [3.092, 3.787, 17.513], [5.638, 8.2, 19.843], [0.57, 5.929, 20.331], [2.235, 6.93, 19.85], [3.917, 7.315, 23.964], [3.92, 4.51, 23.91], [2.2, 10.313, 19.637], [0.721, 8.34, 16.889], [0.416, 9.756, 23.909], [3.918, 5.883, 22.438], [5.905, 6.378, 16.412], [6.251, 8.328, 16.221], [7.424, 2.068, 23.979], [3.921, 0.636, 22.45], [0.422, 4.511, 23.906], [5.58, 4.916, 19.525], [5.674, 9.723, 21.96], [2.171, 7.003, 22.14], [5.674, 3.218, 23.545], [2.173, 1.75, 22.156], [9.291, 7.983, 17.27], [5.67, 6.997, 22.148], [9.28, 10.327, 18.326], [2.168, 9.726, 21.955], [9.172, 4.475, 21.955], [2.173, 3.222, 23.541], [5.673, 1.747, 22.163], [5.731, 1.205, 19.355], [6.754, 5.882, 14.63], [9.171, 1.751, 22.159], [7.422, 0.634, 22.451], [0.216, 0.542, 20.304], [7.082, 5.921, 20.324], [2.795, 9.184, 13.296], [2.169, 8.467, 23.534], [3.907, 5.821, 20.287], [7.755, 9.377, 17.263], [0.419, 5.885, 22.433], [7.425, 4.509, 23.913], [9.164, 9.726, 21.958], [9.038, 1.748, 19.163], [2.431, 5.329, 16.448], [0.42, 7.315, 23.96], [9.059, 3.525, 15.024], [1.065, 6.826, 15.55], [7.288, 4.646, 12.428], [9.094, 5.793, 19.193], [6.523, 2.648, 15.285], [5.433, 3.908, 14.003], [7.74, 6.572, 12.877], [7.898, 3.293, 16.803], [4.175, 9.965, 16.469], [9.441, 6.66, 13.827], [7.036, 0.622, 13.853], [2.498, 1.567, 16.055], [0.624, 8.524, 13.293], [5.62, 7.146, 11.843], [7.37, 8.694, 12.572], [8.077, 10.438, 15.707], [0.204, 1.671, 15.359], [5.848, 9.68, 18.481], [9.085, 1.358, 13.388], [8.984, 5.25, 16.917], [0.767, 8.506, 19.588]]}, "structure_after_r2SCAN": {"cell_angstrom": [10.5, 10.5, 29.0], "elements": "O O Si O Si O O O O O Si Si O O O O O O O Si O O Si O O O O O Si O O O O Si O Si O Si O O Si O O O Si O O O Si O Si Si Si Si Si O O O O O O O O O Si Si Si Si O Si O Si O O O Hf O O O O O O O Hf Hf O O O O O Hf Hf O O O O O O Hf Hf O O Hf O Hf O O Hf Hf O Hf Hf O O Hf O Hf O O Hf O O O O O O Hf O Hf O O Hf O O O Hf O Hf Hf O O Hf Hf O O O O La O La Zr Zr La O La O La O O O La O O O O", "tags": "111011001000011111000100110010101011101010011011010000000011000001111111212212121112222111212211112111111221122112221222212122221122111211222112111111111111111111111", "positions_angstrom": [[2.626, 3.714, 11.727], [10.168, 4.696, 9.262], [1.25, 0.671, 9.034], [2.556, 7.418, 8.49], [2.077, 2.183, 11.594], [1.842, 2.087, 18.486], [2.048, 0.667, 7.663], [3.734, 3.728, 5.73], [1.42, 9.637, 9.569], [0.396, 8.59, 7.446], [4.088, 7.032, 8.14], [5.14, 9.681, 6.611], [4.251, 5.845, 7.052], [0.611, 2.281, 12.249], [3.069, 1.235, 12.394], [6.158, 2.548, 12.056], [0.277, 7.282, 9.709], [0.605, 5.49, 11.522], [7.866, 5.01, 7.341], [4.957, 4.532, 6.414], [5.914, 10.472, 7.812], [8.155, 10.497, 9.17], [1.022, 4.642, 8.303], [4.654, 8.32, 7.35], [8.929, 1.949, 10.689], [6.323, 8.881, 9.935], [7.579, 8.41, 7.641], [7.849, 2.363, 8.08], [2.821, 2.62, 17.316], [9.134, 9.117, 5.569], [4.29, 1.874, 17.521], [1.551, 3.405, 7.392], [7.09, 4.085, 9.773], [1.189, 8.236, 8.794], [4.877, 9.919, 11.845], [10.042, 5.969, 10.335], [4.619, 0.34, 14.26], [7.139, 3.821, 8.16], [3.087, 6.297, 11.439], [9.204, 5.132, 5.198], [2.088, 5.07, 11.036], [6.347, 9.361, 5.535], [3.873, 10.435, 5.938], [2.19, 4.899, 9.41], [6.015, 8.85, 11.505], [7.524, 7.031, 5.454], [5.058, 4.718, 11.245], [10.294, 1.242, 8.609], [2.306, 0.413, 6.08], [1.947, 1.709, 10.055], [7.704, 5.474, 5.792], [7.001, 9.549, 8.636], [0.225, 5.644, 5.585], [2.143, 3.384, 5.85], [7.676, 8.526, 6.016], [5.615, 3.677, 7.631], [6.231, 4.824, 5.386], [2.024, 1.841, 5.346], [4.895, 6.611, 9.438], [10.343, 10.319, 11.705], [0.423, 7.21, 5.129], [0.58, 5.734, 7.179], [1.295, 9.807, 5.414], [1.266, 4.502, 5.021], [0.193, 8.676, 5.854], [4.63, 6.228, 10.958], [6.517, 3.888, 11.272], [8.783, 1.472, 9.133], [8.654, 6.43, 10.935], [9.815, 1.303, 11.942], [2.037, 9.986, 17.58], [3.761, 10.384, 12.971], [8.964, 7.638, 22.012], [5.151, 7.418, 18.193], [7.214, 10.39, 23.786], [5.467, 9.101, 23.406], [1.138, 4.628, 15.244], [1.969, 5.118, 21.823], [9.54, 2.797, 17.272], [3.718, 2.708, 23.845], [5.101, 3.613, 19.465], [6.332, 5.292, 17.403], [7.346, 1.329, 20.227], [8.971, 3.859, 23.41], [0.216, 1.274, 22.312], [5.472, 5.109, 21.826], [0.22, 2.708, 23.839], [7.564, 8.932, 19.482], [7.096, 2.14, 17.87], [4.064, 6.27, 15.475], [8.965, 9.102, 23.405], [9.304, 9.807, 19.901], [3.712, 10.392, 23.78], [7.216, 7.95, 23.833], [3.764, 1.159, 20.187], [3.408, 9.079, 19.782], [1.813, 7.099, 17.799], [8.251, 4.17, 19.031], [7.216, 6.519, 22.306], [9.884, 5.539, 15.086], [0.356, 9.933, 15.292], [2.974, 4.251, 17.32], [5.444, 8.66, 19.737], [0.35, 6.547, 20.204], [2.047, 7.504, 19.736], [3.713, 7.952, 23.832], [3.716, 5.147, 23.778], [2.012, 10.872, 19.527], [0.546, 8.748, 16.865], [0.212, 10.393, 23.777], [3.715, 6.521, 22.306], [5.808, 6.894, 16.262], [6.214, 8.826, 16.098], [7.22, 2.706, 23.847], [3.717, 1.274, 22.318], [0.218, 5.148, 23.774], [5.393, 5.476, 19.377], [5.47, 10.36, 21.828], [1.967, 7.64, 22.008], [5.471, 3.856, 23.413], [1.969, 2.388, 22.024], [9.122, 8.48, 17.344], [5.466, 7.634, 22.016], [9.102, 10.881, 18.281], [1.964, 10.364, 21.822], [8.969, 5.113, 21.823], [1.969, 3.86, 23.408], [5.469, 2.385, 22.031], [5.523, 1.757, 19.245], [6.673, 6.251, 14.523], [8.967, 2.388, 22.026], [7.218, 1.271, 22.319], [0.03, 1.117, 20.195], [6.827, 6.595, 20.176], [2.736, 9.223, 13.32], [1.965, 9.104, 23.402], [3.77, 6.458, 20.16], [7.574, 9.909, 17.268], [0.215, 6.523, 22.301], [7.221, 5.146, 23.781], [8.96, 10.363, 21.826], [8.856, 2.3, 19.133], [2.311, 5.816, 16.307], [0.217, 7.952, 23.828], [8.927, 3.838, 14.927], [0.872, 7.248, 15.488], [7.219, 4.811, 12.412], [8.886, 6.327, 19.05], [6.34, 3.09, 15.216], [5.223, 4.348, 13.982], [7.688, 6.765, 12.744], [7.762, 3.766, 16.728], [4.007, 10.355, 16.445], [9.403, 6.901, 13.643], [6.907, 1.016, 13.859], [2.35, 1.985, 15.892], [0.505, 8.792, 13.302], [5.518, 7.274, 11.833], [7.284, 8.87, 12.492], [8.01, 11.017, 15.75], [-0.021, 1.91, 15.387], [5.662, 10.207, 18.373], [9.062, 1.406, 13.342], [8.976, 5.664, 16.783], [0.617, 9.068, 19.474]]}, "run_times": ["melt and quench of 2 cells with the learned potential PET-MAD, 64 runs (165 atoms): 2,070 to 5,464 s each on 4 vCPUs (AMD EPYC, Intel Xeon).", "r²SCAN relaxation, 128 runs (165 atoms): 116 to 907 s each on 16 vCPUs (AMD EPYC, Intel Xeon).", "HSE06 single point, 4 runs (165 atoms): 551 to 879 s each on 16 vCPUs (AMD EPYC, Intel Xeon)."]}